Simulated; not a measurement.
{"formula": "NaTl5Cl6", "space_group": "C2/m", "property": "band gap", "method": {"name": "HSE06, without phonons or spin–orbit coupling, but for the values that name the coupling", "program": "dft", "known_error": "In our tests on ten halides of Tl or Pb, HSE06 without spin–orbit coupling missed the measured gap by 0.3 eV on average, either way."}, "notes": ["The change that spin–orbit coupling makes to the gap is from HSE06 made self-consistent with it.", "In our tests on five halides of Tl or Pb, HSE06's gap with the coupling was 0.4 to 1.0 eV narrower than the measured one.", "Coordinates of k are in the reciprocal axes of the conventional cell."], "values": {"band_gap_eV": 3.32, "gap_type": "indirect, but nearly direct", "valence_top_at": "zone-boundary point k = (0.5, 0.5, −0.5)", "conduction_bottom_at": "Γ", "least_direct_gap_eV": 3.35, "least_direct_gap_at": "zone-boundary point k = (0.5, 0.5, −0.5)", "band_gap_with_spin_orbit_eV": 3.12, "least_direct_gap_with_spin_orbit_eV": 3.14}, "structure": {"cell": {"a": 7.773, "b": 12.93, "c": 7.562, "beta": 108.54}, "sites": [["Na", "2a", 0, 0, 0], ["Tl", "2d", 0, 0.5, 0.5], ["Tl", "4g", 0, 0.3379, 0], ["Tl", "4h", 0, 0.177, 0.5], ["Cl", "4i", 0.2163, 0, 0.7409], ["Cl", "8j", 0.2219, 0.1514, 0.223]], "relaxed_in": "r²SCAN+rVV10", "starting_structure": "a calculated one from the Alexandria database"}, "ground_state": {"method": "r²SCAN+rVV10", "program": "dft", "energy_above_hull_meV_per_atom": 39, "band_gap_eV": 2.81, "band_gap_with_spin_orbit_eV": 2.6, "magnetic_order": "none"}, "run_times": {"this_property": ["HSE06 single point with band energies, 2 runs (12 atoms): 11 s (18 k-points, bands at 1 k-point) and 32 s (3×3×3 k-mesh, bands at 3 k-points) on 16 vCPUs (Intel Xeon).", "HSE06+SOC single point with band energies (12 atoms, 18 k-points, bands at 1 k-point): 59 s on 16 vCPUs (AMD EPYC).", "Together these used 27 vCPU-minutes."]}}